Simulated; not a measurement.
{"formula": "Y2Ru3Si", "space_group": "P6_3/mmc", "property": "orbital make-up of the electronic states", "method": {"name": "r²SCAN, with Löwdin's projections of the states", "program": "our DFT code", "known_error": "In our tests on 61 crystals, our DFT code and VASP agreed within 0.05 eV on a centre and 1 point on a share nine times in ten, but another choice of orbitals often changes a share by 10 to 60% of itself, and typically moves a centre by 0.1 eV, or by 0.3 for an early metal's d and 0.7 for a metal's p."}, "notes": ["Our DFT code projects the states on free atoms' orbitals, made orthogonal by Löwdin's method, and our own script averages over energy, so counts and shares are approximate.", "A shell's centre is the mean energy of the middle 80% of its filled states, over all its element's atoms, and its marks are the means around their 10% and 90% points. Its count includes its share of the bonds, so a formally empty shell has one too.", "Energies are from the Fermi level, and states are counted down to −12 eV, or −17 for Y 4d and Si 3p. A shell may have gaps between its marks, so its centre is a mean and needn't be a level. Weight in a distant band can pull a mark far out, and the centre too.", "Densities of states are of both spins, and are converged to about 5%, except beside narrow peaks and in dips. Those at the Fermi level are averaged over about 0.1 eV, so beside a steep edge they take in its tail.", "The rest of the states lies in shells that aren't named, such as most elements' outer s, or in no orbital, as between the atoms. Most metals' empty p shells aren't projected on, so their neighbours' counts and shares take in part of that weight.", "The d shell of Y is wide enough to take in part of the neighbours' states, so its weight in the filled states and at the Fermi level can be too high.", "The remaining notes are on the crystal's structure and ground state.", "r²SCAN can give a metal moments that are too large, or that the real one lacks, and can choose the wrong order."], "caution": "The crystal's structure or ground state is in some doubt; see the notes after the results.", "values": {"filled_shells": {"Y 4d": {"electrons_per_atom": 2.1, "centre_eV": -2.26, "lower_mark_eV": -5.0, "upper_mark_eV": -0.5}, "Ru 4d": {"electrons_per_atom": 7.3, "centre_eV": -2.42, "lower_mark_eV": -4.3, "upper_mark_eV": -0.7}, "Si 3p": {"electrons_per_atom": 2.8, "centre_eV": -3.72, "lower_mark_eV": -5.2, "upper_mark_eV": -0.9}}, "states_at_the_fermi_level_per_eV_per_atom": 0.62, "mean_states_per_eV_per_atom_in_ranges_from_the_fermi_level": {"−1.5 to 0 eV": 0.94, "−0.3 to 0 eV": 0.68, "0 to 0.3 eV": 0.85, "0 to 1.5 eV": 0.67}, "shares_at_the_fermi_level_percent": {"Ru 4d": 59, "Y 4d": 22, "Si 3p": 8, "the rest": 11}, "states_at_the_fermi_level_per_eV_per_atom_of_its_element": {"Y 4d": 0.41, "Ru 4d": 0.73, "Si 3p": 0.28}}, "structure": {"cell": {"a": 5.423, "c": 8.208}, "sites": [["Y", "4f", "1/3", "2/3", 0.0652], ["Ru", "6h", 0.8307, 0.6614, 0.25], ["Si", "2a", 0, 0, 0]], "relaxed_in": "r²SCAN", "starting_structure": "a calculated one from the Alexandria database"}, "ground_state": {"method": "r²SCAN", "program": "our DFT code", "energy_above_hull_meV_per_atom": 81, "magnetic_order": "ferromagnetic", "kind_of_order_is_decided_in_this_method": false}, "notes_on_the_results": {"notes": ["Within 1.5 eV of the Fermi level the density of states, per eV and atom and averaged over about 0.1 eV, is highest (1.13) at −1.25 eV. Within 1.5 eV of the Fermi level it is lowest (0.35) at +1.45 eV.", "The remaining notes are on the crystal's structure and ground state.", "The magnetic order is undecided, since the lowest states are too close to rank with confidence.", "The ground state leaves out spin–orbit coupling, which is strong on Ru, and can change or remove the moments, and with them the order and any gap."]}, "run_times": {"this_property": ["Our DFT code, r²SCAN single point with density of states (12 atoms, 320 k-points, 1,568-point k-mesh for the density of states, spin-polarised): 48 s on 16 vCPUs (Intel Xeon)."]}}